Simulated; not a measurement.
{"formula": "CdZn4Te4Se", "space_group": "Imm2", "property": "core-level binding energy in X-ray photoemission", "of": {"line": "Zn 2p3/2"}, "method": {"name": "HSE06 without the valence electrons' spin–orbit coupling, with a core electron taken out of one atom in a supercell of 40 atoms, and the valence electrons relaxed (ΔSCF)", "program": "dft", "known_error": "In our tests without moments, this calculation in HSE06 put 15 measured lines of elements past Ti too low by 0.4 to 2.8 eV, so only differences between one element's crystals should be set against measurements."}, "notes": ["The hole leaves the supercell charged. The DFT code adds 0.26 eV for its periodic images, with the electrons' permittivity of 7.5 to 7.6 that it gives in r²SCAN.", "Counted from the valence band's top, an energy tells as much of that top as of the atom's charge, and a spectrum that is counted from the Fermi level would lie higher.", "If the valence band's top is mainly of the p states of Te, spin–orbit coupling would raise it, and the energy with it, by tenths of an eV.", "The sites of Zn are numbered as the structure lists them, and a value without a site is the mean over its atoms.", "The energies are the calculation's own, with no measured line to set their scale. In the supercell, the DFT code's search for a lower state of the electrons was off. Satellites, vibrations and surfaces are left out.", "The remaining notes are on the crystal's structure and ground state.", "The gap in r²SCAN+rVV10 is typically 20 to 30% too narrow, by our tests.", "With spin–orbit coupling a gap in r²SCAN+rVV10 is usually too narrow, so it needn't be nearer the real one than the gap without."], "structure": {"cell": {"a": 4.304, "b": 21.417, "c": 6.097}, "sites": [["Cd", "2a", 0, 0, 0], ["Zn", "4d", 0, 0.2029, 0.0334], ["Zn", "4d", 0, 0.4032, 0.0313], ["Te", "4d", 0, 0.1029, 0.2845], ["Te", "4d", 0, 0.3027, 0.2844], ["Se", "2b", 0, 0.5, 0.2459]], "relaxed_in": "r²SCAN+rVV10", "starting_structure": "a calculated one, made by putting other elements into a structure from the Materials Project or the Crystallography Open Database and relaxing it with the learned potential PET-OMat"}, "values": {"binding_energy_from_the_valence_band_top_eV": 1018.64, "binding_energy_from_the_valence_band_top_by_site_eV": {"Zn1": 1018.63, "Zn2": 1018.65}, "counted_from": "the valence band's top"}, "ground_state": {"method": "r²SCAN+rVV10", "program": "dft", "energy_above_hull_meV_per_atom": 13, "magnetic_order": "none"}, "notes_on_the_results": {"notes": ["The same calculation in plain r²SCAN gives a mean of 1024.19 eV. Part of that difference is the core's own, and alike in all of the element's crystals."]}, "run_times": {"this_property": ["HSE06 single point (10 atoms, 32 k-points): 40 s on 16 vCPUs (AMD EPYC).", "r²SCAN DFPT permittivity and Born charges with their ground state (10 atoms, 60 k-points, 405-point k-mesh for the density and further k-points of its own for the field's response): 1.7 min on 16 vCPUs (AMD EPYC).", "pydefect, image-charge correction: 2 s on 4 vCPUs (AMD EPYC).", "HSE06 ΔSCF core-level binding energy from a ground state and a spin-polarised core-hole run, 2 runs (40 atoms, 8 k-points): 30 to 38 min each on 32 vCPUs (Intel Xeon).", "r²SCAN+rVV10 single point (10 atoms, 32 k-points): 11 s on 4 vCPUs (AMD EPYC).", "r²SCAN single point (10 atoms, 32 k-points): 12 s on 4 vCPUs (AMD EPYC).", "r²SCAN ΔSCF core-level binding energy from a ground state and a spin-polarised core-hole run, 2 runs (40 atoms, 8 k-points): 1.7 to 1.8 min each on 16 vCPUs (AMD EPYC).", "Together these used 38 vCPU-hours."]}}